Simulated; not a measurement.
{"formula": "TaNbMo2", "space_group": "P4/mmm", "property": "plasma frequency and Fermi velocity", "method": {"name": "r²SCAN", "program": "The DFT code and BoltzTraP2 26.3.1", "known_error": "In our tests on 28 metals, its plasma frequencies missed the measured ones by 13% in the median and were mostly too high, most of all in the magnets Fe and FeSn, at 1.7 and 2.6 times the measured."}, "notes": ["BoltzTraP2 interpolated the bands from 264 irreducible k-points. The sums over the Fermi surface are at 300 K, without spin–orbit coupling. The plasma frequency is Drude's, unscreened. All electrons are taken to have one mean free path λ, which isn't calculated. Correlations that make electrons heavier are left out."], "values": {"plasma_frequency_eV": 7.98, "rms_fermi_velocity_1e5_m_per_s": 8.63, "resistivity_times_mean_free_path_1e-16_ohm_m2": 7.1, "lowest_plasma_frequency_eV": 7.91, "highest_plasma_frequency_eV": 8.11, "resistivity_times_mean_free_path_along_best_axis_1e-16_ohm_m2": 6.99, "resistivity_times_mean_free_path_along_worst_axis_1e-16_ohm_m2": 7.15}, "structure": {"cell": {"a": 3.216, "c": 6.439}, "sites": [["Ta", "1a", 0, 0, 0], ["Nb", "1b", 0, 0, 0.5], ["Mo", "2h", 0.5, 0.5, 0.2503]], "relaxed_in": "r²SCAN", "starting_structure": "a calculated one from the Open Quantum Materials Database"}, "ground_state": {"method": "r²SCAN", "program": "dft", "energy_above_hull_meV_per_atom": 1, "magnetic_order": "none"}, "notes_on_the_results": {"notes": ["The plasma frequency is 7.91 eV in the ab plane and 8.11 along c, with a root mean square of 7.98. On their own k-mesh, these sums have 0.54 states per eV and atom at the Fermi level.", "The resistivity times λ is 7.15 × 10⁻¹⁶ Ω m² in the ab plane and 6.99 along c, with a harmonic mean of 7.10."]}, "run_times": {"this_property": ["r²SCAN single point with band energies, 3 runs (4 atoms, 648 k-points): from 8 s (bands at 108 k-points) to 13 s (bands at 320 k-points) on 4 vCPUs (AMD EPYC), summing to 31 s.", "BoltzTraP2, band interpolation and Boltzmann transport, 2 runs (4 atoms): 18 s (6 bands, 108 irreducible k-points) and 20 s (7 bands, 264 irreducible k-points) on 4 vCPUs (Intel Xeon).", "Together these used 4.6 vCPU-minutes."]}}